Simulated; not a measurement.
{"formula": "V3O3(PO4)", "space_group": "R3m", "property": "band gap and magnetic moments under pressure", "method": {"name": "r²SCAN+U (U = 1 eV on V), from cells of slightly less and more volume with the shape and atoms relaxed, at 0 K", "program": "dft", "known_error": "In our tests of r²SCAN on nine mostly stiff crystals without moments, the gap's dE/d ln V was on average 1.0 eV from the measured one and its dE/dP 7 meV per GPa, though a soft crystal's error per GPa can be many times that, and those tests say nothing of a magnet's slopes."}, "notes": ["The remaining notes are on the crystal's structure and ground state.", "In our tests on oxides, the gap in r²SCAN with a U missed measured ones by 0.5 eV on average, and was about as often too wide as too narrow.", "r²SCAN+U can choose the wrong magnetic order, or give one to a crystal that really has none."], "caution": "Some of these results are doubtful; see the notes after them.", "values": {"gap_slope_with_pressure_meV_per_GPa": -0.9, "gap_slope_with_log_volume_eV": 0.13, "least_direct_gap_slope_with_log_volume_eV": 1.62, "log_moment_slope_with_log_volume": 0.16, "hydrostatic_bulk_modulus_GPa": 152}, "structure": {"cell": {"a": 8.012, "c": 6.942}, "sites": [["V", "9b", 0.1278, 0.8722, 0], ["P", "3a", 0, 0, 0.5945], ["O", "3a", 0, 0, 0.8233], ["O", "9b", 0.2098, 0.7902, 0.7733], ["O", "9b", 0.2278, 0.7722, 0.2019]], "relaxed_in": "r²SCAN+U (U = 1 eV on V)", "starting_structure": "a calculated one from the Open Quantum Materials Database"}, "ground_state": {"method": "r²SCAN+U", "program": "dft", "energy_above_hull_meV_per_atom": 20, "band_gap_eV": 1.32, "magnetic_order": "ferromagnetic"}, "notes_on_the_results": {"notes": ["With 2% less and more volume (steps of 0.02 in ln V), and the shape and atoms relaxed, in the same magnetic order, the pressure changes by +3.11 and −2.95 GPa, which is a bulk modulus of 152 GPa. Each 1% of volume changes a by 0.48% and c by 0.05%.", "The r²SCAN+U gap changes by −3 meV when squeezed and by +3 meV when stretched, so dE/d ln V is 0.13 eV and dE/dP is −0.9 meV per GPa.", "The least direct gap changes by −35 meV when squeezed and by +30 meV when stretched, so its dE/d ln V is 1.62 eV and its dE/dP is −10.7 meV per GPa.", "The integral of the spin density's size, which is 0.59 μB per atom, changes by −0.32% when squeezed and by +0.32% when stretched, so d ln m/d ln V is 0.16. The net moment doesn't change.", "A slope of under 1 eV in the volume is within the method's error, so even its sign is unsure."]}, "run_times": {"this_property": ["r²SCAN+U relaxation in a fixed cell, 7 runs (11 atoms, 7×7×7 k-mesh, spin-polarised): from 10 s (1 step) to 36 s (5 steps) on 16 vCPUs (AMD EPYC), summing to 2.3 min.", "r²SCAN+U single point with band energies, 3 runs (11 atoms, 7×7×7 k-mesh, spin-polarised): from 12 s (bands at 41 k-points) to 17 s (bands at 53 k-points) on 16 vCPUs (AMD EPYC), summing to 42 s.", "Together these used 48 vCPU-minutes."]}}